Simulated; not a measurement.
{"formula": "HgZnO2", "space_group": "R-3m", "property": "effective masses", "method": {"name": "r²SCAN without spin–orbit coupling or phonons, as the bare bands' conductivity masses, averaged over each edge's carriers at 300 K", "program": "The DFT code and BoltzTraP2 26.3.1"}, "notes": ["A carrier's mass is the harmonic mean over directions.", "The distance to the next band is the least at one k-point, among the states within 0.1 eV of the edge.", "Spin–orbit coupling on its heavy atoms can change the masses markedly.", "Coordinates of k are in the reciprocal axes of the conventional cell.", "The remaining notes are on the crystal's structure and ground state.", "The gap of an oxide of Zn, Cd, In or tetravalent Sn in r²SCAN is often half the real one."], "caution": "Some of these results are doubtful; see the notes after them.", "values": {"electron_mass_mₑ": 0.36, "electron_masses_by_direction_mₑ": {"in the ab plane": 0.52, "along c": 0.23}, "electron_density_of_states_mass_mₑ": 0.38, "effective_density_of_conduction_states_at_300_K_per_cm3": 6e+18, "conduction_bottom_at": "Γ", "distance_to_the_next_conduction_band_eV": 4.35, "hole_mass_mₑ": 1.3, "hole_masses_by_direction_mₑ": {"in the ab plane": 1.5, "along c": 1.0}, "hole_density_of_states_mass_mₑ": 6.0, "effective_density_of_valence_states_at_300_K_per_cm3": 3.7e+20, "valence_top_at": "zone-boundary point k = (0, 0.5, 1)", "distance_to_the_next_valence_band_eV": 0.0}, "structure": {"cell": {"a": 3.207, "c": 18.123}, "sites": [["Hg", "3a", 0, 0, 0], ["Zn", "3b", 0, 0, 0.5], ["O", "6c", 0, 0, 0.1095]], "relaxed_in": "r²SCAN", "starting_structure": "a calculated one from the Alexandria database"}, "ground_state": {"method": "r²SCAN", "program": "dft", "energy_above_hull_meV_per_atom": 58, "magnetic_order": "none"}, "notes_on_the_results": {"notes": ["The gap of these bands, 1.06 eV, is well under HSE06's with spin–orbit coupling, 2.29, so a light band's mass is probably too light."], "on_the_method": {"known_error": "These bands' gap is far from HSE06's, which our tests don't cover, and a light band's mass can then be off by a factor of two or more."}}, "run_times": {"this_property": ["r²SCAN single point with band energies, 5 runs (4 atoms, 196 k-points): from 6 s to 8 s (both of those: bands at 320 k-points) on 4 vCPUs (AMD EPYC), summing to 37 s.", "BoltzTraP2, band interpolation and Boltzmann transport (4 atoms, 3 bands, 630 irreducible k-points): 17 s on 4 vCPUs (AMD EPYC).", "Together these used 3.6 vCPU-minutes."]}}